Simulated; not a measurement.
{"series": "on bare W(110): AlL₃ dissociates at its bond to L", "what_changes": "the ligand L", "about": "These values are gathered from the members' own records, and the series may have further members that aren't given here. A pair of members is compared in the methods that have both. The methods disagree on it if two put it in opposite orders, each by more than any stated margin, and it's otherwise too close to tell if one is within that margin. Signs are counted likewise. A percentage is null where the mean size is within the margin. Agreement between methods doesn't show that they're right.", "quantities": [{"quantity": "the adsorption energy, in eV", "methods_and_checks": ["Plane-wave PAW DFT on slabs in the DFT code, with no zero-point terms. A learned potential proposed the structures, r²SCAN+rVV10 converged them, and any other method is a single point on those. This sort of step missed our check against measurements. Against 10 barriers from the gas to the dissociation of H₂, CH₄ and NH₃ on elemental metals, derived from experiments, r²SCAN+rVV10 was off by 0.34 eV on average (55% of their mean size), and too low in 9. Of 24 differences over 0.3 eV between those cases, r²SCAN+rVV10 had the right sign in 24, and was off by 0.26 eV (35%) on average. Most of the references are for a rigid face, where ours relaxes. That of H₂ on Ru is on the way in from the gas, where ours is a later saddle. No precursor was checked. RPBE has no dispersion term, so can put a state that dispersion binds, as it does a large adsorbed molecule, far too high. The methods' agreement is therefore also counted without it."], "members": [{"member": "Cl (monomer)", "r²SCAN+rVV10": -2.71, "rev-vdW-DF2": -2.42, "RPBE": -1.38}, {"member": "Me (monomer)", "r²SCAN+rVV10": -2.26, "rev-vdW-DF2": -1.84, "RPBE": -0.54}], "agreement": {"margin": 0.03, "all methods but RPBE": {"on_each_member's_sign": {"agree": 2, "disagree": 0}, "on_each_pair's_order": {"agree": 1, "disagree": 0}}, "all methods": {"on_each_member's_sign": {"agree": 2, "disagree": 0}, "on_each_pair's_order": {"agree": 1, "disagree": 0}}, "rev-vdW-DF2 against r²SCAN+rVV10": {"on_each_member's_sign": {"agree": 2, "disagree": 0}, "on_each_pair's_order": {"agree": 1, "disagree": 0}, "mean_difference": 0.355, "mean_absolute_difference_as_percent_of_the_mean_size": 14.3, "mean_absolute_difference_in_changes_between_members_as_percent_of_their_mean_size": 28.9}, "RPBE against r²SCAN+rVV10": {"on_each_member's_sign": {"agree": 2, "disagree": 0}, "on_each_pair's_order": {"agree": 1, "disagree": 0}, "mean_difference": 1.52, "mean_absolute_difference_as_percent_of_the_mean_size": 61.4, "mean_absolute_difference_in_changes_between_members_as_percent_of_their_mean_size": 86.7}}}, {"quantity": "the reaction energy, in eV", "methods_and_checks": ["Plane-wave PAW DFT on slabs in the DFT code, with no zero-point terms. A learned potential proposed the structures, r²SCAN+rVV10 converged them, and any other method is a single point on those. This sort of step missed our check against measurements. Against 10 barriers from the gas to the dissociation of H₂, CH₄ and NH₃ on elemental metals, derived from experiments, r²SCAN+rVV10 was off by 0.34 eV on average (55% of their mean size), and too low in 9. Of 24 differences over 0.3 eV between those cases, r²SCAN+rVV10 had the right sign in 24, and was off by 0.26 eV (35%) on average. Most of the references are for a rigid face, where ours relaxes. That of H₂ on Ru is on the way in from the gas, where ours is a later saddle. No precursor was checked. RPBE has no dispersion term, so can put a state that dispersion binds, as it does a large adsorbed molecule, far too high. The methods' agreement is therefore also counted without it."], "members": [{"member": "Cl (monomer)", "r²SCAN+rVV10": -3.08, "rev-vdW-DF2": -2.75, "RPBE": -1.59}, {"member": "Me (monomer)", "r²SCAN+rVV10": -2.92, "rev-vdW-DF2": -2.48, "RPBE": -1.24}], "agreement": {"margin": 0.03, "all methods but RPBE": {"on_each_member's_sign": {"agree": 2, "disagree": 0}, "on_each_pair's_order": {"agree": 1, "disagree": 0}}, "all methods": {"on_each_member's_sign": {"agree": 2, "disagree": 0}, "on_each_pair's_order": {"agree": 1, "disagree": 0}}, "rev-vdW-DF2 against r²SCAN+rVV10": {"on_each_member's_sign": {"agree": 2, "disagree": 0}, "on_each_pair's_order": {"agree": 1, "disagree": 0}, "mean_difference": 0.385, "mean_absolute_difference_as_percent_of_the_mean_size": 12.8, "mean_absolute_difference_in_changes_between_members_as_percent_of_their_mean_size": 68.7}, "RPBE against r²SCAN+rVV10": {"on_each_member's_sign": {"agree": 2, "disagree": 0}, "on_each_pair's_order": {"agree": 1, "disagree": 0}, "mean_difference": 1.58, "mean_absolute_difference_as_percent_of_the_mean_size": 52.8, "mean_absolute_difference_in_changes_between_members_as_percent_of_their_mean_size": 118.7}}}]}